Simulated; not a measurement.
{"formula": "LaScFe2Ge2C", "space_group": "Cm", "property": "relaxed structure and formation energy", "method": {"name": "r²SCAN", "program": "dft", "known_error": "On magnetic metals in our tests, it missed measured formation enthalpies by 0.08 eV per atom and volumes by 2% on average. Its competing phases and elements may have used any of our builds. Put on one zero, their energies agreed within 0.13 meV per atom in nine of ten, but about one magnetic run in fifty ended in another state."}, "notes": ["A learned potential took the relaxation's first steps, and DFT finished it. No distortion of lower symmetry was looked for, except any that an order of spins or orbitals brings, so the crystal may be unstable against one.", "The hull is built from a list of measured and predicted phases of these elements, in the same method. Most of those were relaxed by a learned potential and then loosely by DFT, which in a few left the potential's cell as it was.", "In our tests the cohesive energies of 22 transition metals missed by 0.4 eV per atom on average, and a compound carries its elements' errors in proportion.", "A label such as Fe1 counts that element's sites, in the structure's order.", "Our list of phases has no other structure of this formula, so none was compared.", "r²SCAN puts the magnetic metals Cr, Fe and Co too low in energy beside many of their compounds, so one that has been made can seem unstable, most of all where that element is among its competing phases. In our tests, the formation energies of CoSb, Co₂P, Zr₂Co, HfCo₂, FeGe, FeSi and Cr₃Si lay about 0.1 to 0.2 eV per atom above measured ones, but those of Pt's alloys with Cr or Fe (CrPt₃, FePt, FePt₃ and Fe₃Pt) lay about as far below.", "r²SCAN can give a metal moments that are too large, or that the real one lacks, and can choose the wrong order."], "caution": "Some of these results are doubtful; see the notes after them.", "structure": {"cell": {"a": 11.007, "b": 3.999, "c": 7.017, "beta": 129.9}, "sites": [["La", "2a", 0, 0, 0], ["Sc", "2a", 0.1125, 0, 0.5717], ["Fe", "2a", 0.3704, 0, 0.211], ["Fe", "2a", 0.7608, 0, 0.3903], ["Ge", "2a", 0.4035, 0, 0.5843], ["Ge", "2a", 0.7205, 0, -0.0041], ["C", "2a", 0.5738, 0, 0.3312]], "relaxed_in": "r²SCAN", "before_relaxation": {"source": "a calculated one from the Open Quantum Materials Database", "space_group": "Cm", "cell": {"a": 10.798, "b": 4, "c": 6.918, "beta": 129.32}, "sites": [["La", "2a", 0, 0, 0], ["Sc", "2a", 0.1115, 0, 0.5711], ["Fe", "2a", 0.3693, 0, 0.2138], ["Fe", "2a", 0.7585, 0, 0.3878], ["Ge", "2a", 0.3966, 0, 0.5779], ["Ge", "2a", 0.7244, 0, 0.0068], ["C", "2a", 0.5696, 0, 0.3224]]}}, "values": {"formation_energy_eV_per_atom": -0.459, "energy_above_hull_meV_per_atom": 92, "cohesive_energy_eV_per_atom": 5.13, "band_gap_eV": 0.0, "states_at_fermi_level_per_eV_per_atom": 0.24, "unenhanced_sommerfeld_coefficient_mJ_per_K2_per_mol_of_atoms": 0.56, "density_g_per_cm3": 6.35, "volume_Å3_per_atom": 16.92, "magnetic_order": "antiferromagnetic", "kind_of_order_is_decided_in_this_method": true, "net_moment_μB_per_formula_unit": 0.0, "dimensions_of_bonding": 3, "is_polar": true, "nearest_neighbours_Å": {"Fe–C": 1.82, "Fe–Ge": 2.36, "Sc–C": 2.47, "La–C": 2.76}, "neighbours": {"La": "2 C at 2.76 Å (93° apart), 5 Ge (1 at 3.06, 2 at 3.11 and 2 at 3.16 Å), 6 Fe at 3.11 to 3.33 Å and 4 Sc (1 at 3.35, 2 at 3.84 and 1 at 3.92 Å) [1 more Ge at 3.63 Å]", "Sc": "2 C at 2.47 Å (108° apart), 6 Fe at 2.98 to 3.44 Å, 5 Ge (2 at 3.09, 2 at 3.12 and 1 at 3.15 Å) and 4 La (1 at 3.35, 2 at 3.84 and 1 at 3.92 Å) [1 more Ge at 3.55 Å]", "Fe1": "1 C at 1.82 Å, 3 Ge (1 at 2.40 and 2 at 2.41 Å), 2 Sc at 2.98 Å, 2 Fe at 3.00 Å and 3 La (2 at 3.31 and 1 at 3.33 Å)", "Fe2": "1 C at 1.82 Å, 3 Ge (2 at 2.36 and 1 at 2.51 Å), 2 Fe at 3.00 Å, 3 La (2 at 3.11 and 1 at 3.28 Å) and 3 Sc (1 at 3.21 and 2 at 3.31 Å)", "Ge1": "3 Fe (2 at 2.36 and 1 at 2.40 Å), 1 Ge at 2.75 Å, 3 Sc (2 at 3.09 and 1 at 3.15 Å) and 2 La at 3.11 Å [1 more La at 3.63 Å]", "Ge2": "3 Fe (2 at 2.41 and 1 at 2.51 Å), 1 Ge at 2.75 Å, 3 La (1 at 3.06 and 2 at 3.16 Å) and 2 Sc at 3.12 Å", "C": "2 Fe at 1.82 Å (169° apart), 2 Sc at 2.47 Å and 2 La at 2.76 Å [CFe₂Sc₂La₂ octahedron, angles 80 to 108°]"}, "shortest_distances_of_other_pairs_Å": {"La–La": 4.0, "Sc–Sc": 4.0}, "lowest_mixture_of_other_formulas": [{"formula": "Sc2Fe2Ge2C", "space_group": "C2/m", "share_of_atoms": 0.271, "formation_energy_eV_per_atom": -0.529, "structure_is_from": "our own calculations"}, {"formula": "La2Sc2Ge2C", "space_group": "I4/mmm", "share_of_atoms": 0.229, "formation_energy_eV_per_atom": -0.976, "structure_is_from": "Alexandria"}, {"formula": "Fe15Ge", "space_group": "Cmmm", "share_of_atoms": 0.222, "formation_energy_eV_per_atom": -0.034, "structure_is_by_analogy": true}, {"formula": "La3Ge5", "space_group": "Fdd2", "share_of_atoms": 0.206, "formation_energy_eV_per_atom": -0.855, "structure_is_from": "the Materials Project"}, {"formula": "C", "share_of_atoms": 0.071}], "energy_above_that_mixture_meV_per_atom": 92}, "notes_on_the_results": {"notes": ["The states at the Fermi level are averaged over about 0.1 eV. Its bands overlap so little that this average may be what gives it most of them, so they and the Sommerfeld coefficient are only rough.", "The formation energy is relative to double hcp La, hcp Sc (ferromagnetic in r²SCAN, unlike the real metal; the moments lower that metal by about 40 meV per Sc atom), ferromagnetic bcc Fe, diamond Ge and graphite.", "In its magnetic order, a distortion strains the crystal by up to 0.2% and shifts atoms by up to 0.02 Å, which is averaged out in the structure that is given.", "It has no gap, as the valence and conduction bands overlap, by at least 0.19 eV."]}, "run_times": {"relaxation_and_ground_state": ["The learned potential PET-OMat, first guess at the structure, which DFT may not use (7 atoms): 10 s on 4 vCPUs (Intel Xeon).", "r²SCAN single point (7 atoms, 96 k-points, spin-polarised): 3.1 min on 4 vCPUs (AMD EPYC).", "r²SCAN relaxation, 3 runs (spin-polarised): from 35 s (7 atoms, 360 k-points, 7 steps) to 71 s (14 atoms, 180 k-points, 10 steps) on 16 vCPUs (AMD EPYC), summing to 2.7 min.", "r²SCAN single point, 3 runs (7 atoms, 360 k-points, light settings): from 15 s to 38 s (spin-polarised) on 4 vCPUs (AMD EPYC), summing to 83 s.", "r²SCAN single point, 21 runs (spin-polarised): from 12 s (7 atoms, 360 k-points, light settings) to 2.9 min (28 atoms, 90 k-points, light settings) on 16 vCPUs (AMD EPYC), summing to 14 min.", "r²SCAN single point with band energies, 3 runs (14 atoms, 420 k-points, spin-polarised): from 58 s (bands at 30 k-points) to 2.1 min (bands at 480 k-points) on 16 vCPUs (AMD EPYC), summing to 4.2 min.", "Together these used 5.8 vCPU-hours."]}}